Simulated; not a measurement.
{"material": "β-AlIn₀.₂₅Ga₀.₇₅O₃/β-Al₁.₂₅In₀.₂₅Ga₀.₅O₃ on β-Ga₂O₃(001)", "family": "junctions of β-Ga₂O₃'s alloys", "design": {"substrate": "beta-Ga2O3", "face": "001", "first": "beta-AlIn0.25Ga0.75O3", "second": "beta-Al1.25In0.25Ga0.5O3"}, "junction": "β-AlIn₀.₂₅Ga₀.₇₅O₃/β-Al₁.₂₅In₀.₂₅Ga₀.₅O₃ on β-Ga₂O₃(001)", "structure": "β-gallia", "substrate": "β-Ga₂O₃", "face": "(001)", "method": {"program": "dft", "version": "0.2.0 for most permittivities and relaxations of superlattices", "settings": "PAW at 520 eV. Each layer is relaxed in r²SCAN as a strained bulk crystal. Its band edges are those of a dielectric-dependent hybrid, which is PBE0 with its share of exact exchange set once to the inverse of the layer's electronic permittivity in r²SCAN. r²SCAN adds the shifts from a finer k-mesh and from spin–orbit coupling. The potentials at the atoms of an r²SCAN superlattice line up the two layers, whose middles are held while the interfaces relax, and the barriers are the mean of its two interfaces'."}, "check_against_measurements": {"summary": "The barrier for electrons was compared with 10 measured junctions of β-(Al,Ga)₂O₃ on β-Ga₂O₃ (Bhuiyan et al., 2020, 2021 and 2023; Wakabayashi et al., 2018), each a valence offset from photoemission plus measured gaps, with up to 52% Al, which was rounded to eighths. Its mean error was 0.07 eV in a value and 0.12 eV in a change between two junctions, but nine of the ten come from one laboratory and are uncertain by 0.15 to 0.2 eV, and four are on (100), which isn't offered here since its calculated value depends by up to 0.2 eV on where the alloy's cell is cut. The barrier for holes, on which the type of alignment rests, failed its check, and the face's effect, alloys with In or more Al, other substrates and the gaps are unchecked.", "properties": {"barrier for electrons": {"bar": "met", "least_change_taken_as_resolved": "0.2 eV"}}, "failed": {"barrier for holes": "an error in a change of 0.133 eV, against a bar of 0.06 and 0.125 for predicting no change"}}, "warnings": "An alloy is one small ordered cell, the interfaces are undoped, and the atoms don't vibrate. Whether a layer could be grown, or would relax its strain, separate or take another structure, is untested.", "definitions": "The barrier for electrons is the second layer's conduction edge less the first's, and that for holes is the first's valence edge less the second's. Of the four methods, the last is the result, and the only one that the check against measurements speaks of. The substrate only sets the lattice in the plane. Strain is positive under tension, against a lattice that in an alloy is interpolated linearly between calculated ones.", "barriers_from_the_first_layer_into_the_second_eV": {"r²SCAN": {"electrons": 0.118, "holes": 0.016}, "HSE06": {"electrons": 0.103, "holes": 0.025}, "dielectric-dependent hybrid": {"electrons": 0.13, "holes": 0.087}, "that hybrid with spin–orbit coupling": {"electrons": 0.13, "holes": 0.087}}, "calculated_alignment": "between straddling and staggered, as one barrier is under 0.1 eV", "layers": [{"material": "β-AlIn₀.₂₅Ga₀.₇₅O₃", "is_an_ordered_model_of_an_alloy": true, "strains_along_the_cell_vectors_in_the_plane_percent": [0.34, 0.6], "principal_strains_in_the_plane_percent": [0.34, 0.6], "strain_along_the_growth_percent": 0.02, "mean_bonds_A": {"In–O": 2.133, "Al–O": 1.958, "Ga–O in tetrahedra": 1.843, "Al–O in tetrahedra": 1.798}, "electronic_permittivity_r2scan": 3.4, "share_of_exact_exchange": 0.294, "orbitals_of_the_edges_r2scan": {"valence": {"O 2p": 0.98, "Al 3p": 0.007}, "conduction": {"O 2s": 0.285, "O 2p": 0.09, "In 5s": 0.163, "Al 3s": 0.141, "Al 3p": 0.008, "Ga 4s": 0.298, "Ga 4p": 0.011}}, "gap_eV": {"r²SCAN": 3.428, "HSE06": 4.528, "dielectric-dependent hybrid": 5.705, "that hybrid with spin–orbit coupling": 5.706}, "structure_before_relaxing_A": {"symbols": ["O", "O", "O", "O", "O", "O", "O", "O", "O", "O", "O", "O", "In", "Al", "Al", "Al", "Ga", "Ga", "Al", "Ga"], "cell": [[12.254, 0.0, 0.0], [0.0, 3.039, 0.0], [-1.336968, 0.0, 5.59338]], "positions": [[1.874844, 0.0, 0.615272], [8.001844, 1.5195, 0.615272], [5.734383, 0.0, 1.437499], [11.861383, 1.5195, 1.437499], [9.549803, 0.0, 2.444307], [3.422803, 1.5195, 2.444307], [1.367229, 0.0, 3.149073], [7.494229, 1.5195, 3.149073], [5.182649, 0.0, 4.155881], [-0.944351, 1.5195, 4.155881], [9.042189, 0.0, 4.978108], [2.915189, 1.5195, 4.978108], [7.667832, 0.0, 1.756321], [1.540832, 1.5195, 1.756321], [3.2492, 0.0, 3.837059], [9.3762, 1.5195, 3.837059], [10.877062, 0.0, 1.146643], [4.750062, 1.5195, 1.146643], [0.039971, 0.0, 4.446737], [6.166971, 1.5195, 4.446737]]}, "structure_after_relaxing_A": {"symbols": ["O", "O", "O", "O", "O", "O", "O", "O", "O", "O", "O", "O", "In", "Al", "Al", "Al", "Ga", "Ga", "Al", "Ga"], "cell": [[12.254, 0.0, 0.0], [0.0, 3.039, 0.0], [-1.364949, 0.0, 5.610081]], "positions": [[1.808498, -0.0, 0.628786], [8.062343, 1.5195, 0.449334], [5.549561, -0.0, 1.362274], [11.947507, 1.5195, 1.499186], [9.696151, 0.0, 2.585628], [3.280902, 1.5195, 2.424053], [1.323047, 0.0, 3.18944], [7.573299, 1.5195, 3.324732], [5.024516, -0.0, 4.069079], [-0.863405, 1.5195, 4.240755], [9.226523, 0.0, 5.025425], [2.862748, 1.5195, 4.87673], [7.638249, 0.0, 1.789975], [1.497318, 1.5195, 1.775201], [3.146693, -0.0, 3.775803], [9.518249, 1.5195, 3.940424], [10.962778, 0.0, 1.209704], [4.560735, 1.5195, 1.061605], [0.041954, 0.0, 4.493204], [6.032838, 1.5195, 4.379474]]}}, {"material": "β-Al₁.₂₅In₀.₂₅Ga₀.₅O₃", "is_an_ordered_model_of_an_alloy": true, "strains_along_the_cell_vectors_in_the_plane_percent": [0.8, 1.13], "principal_strains_in_the_plane_percent": [0.8, 1.13], "strain_along_the_growth_percent": -0.26, "mean_bonds_A": {"In–O": 2.134, "Al–O": 1.962, "Al–O in tetrahedra": 1.788, "Ga–O in tetrahedra": 1.844}, "electronic_permittivity_r2scan": 3.31, "share_of_exact_exchange": 0.302, "orbitals_of_the_edges_r2scan": {"valence": {"O 2p": 0.978, "Al 3p": 0.013}, "conduction": {"O 2s": 0.276, "O 2p": 0.113, "In 5s": 0.172, "In 5p": 0.006, "Al 3s": 0.158, "Al 3p": 0.015, "Ga 4s": 0.255}}, "gap_eV": {"r²SCAN": 3.562, "HSE06": 4.656, "dielectric-dependent hybrid": 5.923, "that hybrid with spin–orbit coupling": 5.923}, "structure_before_relaxing_A": {"symbols": ["O", "O", "O", "O", "O", "O", "O", "O", "O", "O", "O", "O", "In", "Al", "Al", "Al", "Al", "Ga", "Al", "Ga"], "cell": [[12.254, 0.0, 0.0], [0.0, 3.039, 0.0], [-1.330361, 0.0, 5.552878]], "positions": [[1.87557, 0.0, 0.610817], [8.00257, 1.5195, 0.610817], [5.736081, 0.0, 1.42709], [11.863081, 1.5195, 1.42709], [9.55269, 0.0, 2.426608], [3.42569, 1.5195, 2.426608], [1.370949, 0.0, 3.12627], [7.497949, 1.5195, 3.12627], [5.187558, 0.0, 4.125788], [-0.939442, 1.5195, 4.125788], [9.048069, 0.0, 4.942061], [2.921069, 1.5195, 4.942061], [7.669907, 0.0, 1.743604], [1.542907, 1.5195, 1.743604], [3.253733, 0.0, 3.809274], [9.380733, 1.5195, 3.809274], [10.878416, 0.0, 1.13834], [4.751416, 1.5195, 1.13834], [0.045223, 0.0, 4.414538], [6.172223, 1.5195, 4.414538]]}, "structure_after_relaxing_A": {"symbols": ["O", "O", "O", "O", "O", "O", "O", "O", "O", "O", "O", "O", "In", "Al", "Al", "Al", "Al", "Ga", "Al", "Ga"], "cell": [[12.254, 0.0, 0.0], [0.0, 3.039, 0.0], [-1.34444, 0.0, 5.570399]], "positions": [[1.771008, -0.0, 0.628531], [8.062041, 1.5195, 0.434222], [5.576227, -0.0, 1.355261], [11.888185, 1.5195, 1.47193], [9.754545, 0.0, 2.533403], [3.273095, 1.5195, 2.394909], [1.315304, 0.0, 3.160436], [7.612996, 1.5195, 3.314046], [5.032021, -0.0, 4.028404], [-0.846893, 1.5195, 4.206352], [9.286461, 0.0, 5.048978], [2.86905, 1.5195, 4.842775], [7.683323, 0.0, 1.777602], [1.46433, 1.5195, 1.759263], [3.148393, -0.0, 3.738991], [9.542358, 1.5195, 3.937216], [10.997021, 0.0, 1.215784], [4.582564, 1.5195, 1.060501], [0.041254, 0.0, 4.460931], [6.042311, 1.5195, 4.334452]]}}], "superlattice": {"thicknesses_A": {"β-Al₁.₂₅In₀.₂₅Ga₀.₅O₃": 13.9, "β-AlIn₀.₂₅Ga₀.₇₅O₃": 14.0}, "atoms_held": [1, 4, 7, 10, 13, 16, 19, 21, 23, 25, 26, 28, 31, 34, 37, 39, 41, 44, 46, 48, 51, 53, 54, 56, 58, 60, 63, 66, 69, 72, 75, 78, 80, 82, 85, 88, 91, 93, 95, 98], "structure_before_relaxing_A": {"symbols": ["O", "O", "O", "O", "O", "O", "O", "O", "O", "O", "O", "O", "O", "O", "O", "O", "O", "O", "O", "O", "O", "O", "O", "O", "O", "O", "O", "O", "O", "O", "In", "In", "In", "Al", "Al", "Al", "Al", "Al", "Al", "Al", "Al", "Al", "Al", "Ga", "Ga", "Ga", "Al", "Al", "Ga", "Ga", "O", "O", "O", "O", "O", "O", "O", "O", "O", "O", "O", "O", "O", "O", "O", "O", "O", "O", "O", "O", "O", "O", "O", "O", "O", "O", "O", "O", "O", "O", "In", "In", "Al", "Al", "Al", "Al", "Al", "Al", "Al", "Al", "Ga", "Ga", "Ga", "Ga", "Al", "Al", "Al", "Ga", "Ga", "Ga"], "cell": [[12.254, 0.0, 0.0], [0.0, 3.039, 0.0], [5.480527, 0.0, 27.9512]], "positions": [[1.771008, 0.0, 0.628531], [12.680568, 0.0, 6.19893], [11.336128, 0.0, 11.769329], [8.062041, 1.5195, 0.434222], [6.717601, 1.5195, 6.004621], [5.373161, 1.5195, 11.57502], [5.576227, 0.0, 1.355261], [4.231787, 0.0, 6.92566], [2.887347, 0.0, 12.496059], [11.888185, 1.5195, 1.47193], [10.543745, 1.5195, 7.042329], [9.199305, 1.5195, 12.612728], [9.754545, 0.0, 2.533403], [8.410105, 0.0, 8.103802], [7.065665, 0.0, 13.674201], [3.273095, 1.5195, 2.394909], [1.928655, 1.5195, 7.965308], [12.838215, 1.5195, 13.535707], [1.315304, 0.0, 3.160436], [12.224864, 0.0, 8.730835], [7.612996, 1.5195, 3.314046], [6.268556, 1.5195, 8.884445], [5.032021, 0.0, 4.028404], [3.687581, 0.0, 9.598803], [11.407107, 1.5195, 4.206352], [10.062667, 1.5195, 9.776751], [9.286461, 0.0, 5.048978], [7.942021, 0.0, 10.619377], [2.86905, 1.5195, 4.842775], [13.77861, 1.5195, 10.413174], [7.683323, 0.0, 1.777602], [6.338883, 0.0, 7.348001], [4.994443, 0.0, 12.9184], [1.46433, 1.5195, 1.759263], [12.37389, 1.5195, 7.329662], [11.02945, 1.5195, 12.900061], [3.148393, 0.0, 3.738991], [14.057953, 0.0, 9.30939], [9.542358, 1.5195, 3.937216], [8.197918, 1.5195, 9.507615], [10.997021, 0.0, 1.215784], [9.652581, 0.0, 6.786183], [8.308141, 0.0, 12.356582], [4.582564, 1.5195, 1.060501], [3.238124, 1.5195, 6.6309], [14.147684, 1.5195, 12.201299], [12.295254, 0.0, 4.460931], [10.950814, 0.0, 10.03133], [6.042311, 1.5195, 4.334452], [4.697871, 1.5195, 9.904851], [10.018924, 0.0, 17.359824], [8.653975, 0.0, 22.969905], [4.018769, 1.5195, 17.180372], [14.90782, 1.5195, 22.790453], [13.759987, 0.0, 18.093312], [12.395038, 0.0, 23.703393], [7.903933, 1.5195, 18.230224], [6.538984, 1.5195, 23.840305], [5.652577, 0.0, 19.316666], [16.541628, 0.0, 24.926747], [11.491328, 1.5195, 19.155091], [10.126379, 1.5195, 24.765172], [10.898422, 0.0, 14.310397], [9.533473, 0.0, 19.920478], [8.168524, 0.0, 25.530559], [4.894674, 1.5195, 14.445689], [15.783725, 1.5195, 20.05577], [14.418776, 1.5195, 25.665851], [14.599891, 0.0, 15.190036], [13.234942, 0.0, 20.800117], [11.869993, 0.0, 26.410198], [8.71197, 1.5195, 15.361712], [7.347021, 1.5195, 20.971793], [5.982072, 1.5195, 26.581874], [6.547898, 0.0, 16.146382], [5.182949, 0.0, 21.756463], [16.072, 0.0, 27.366544], [12.438123, 1.5195, 15.997687], [11.073174, 1.5195, 21.607768], [9.708225, 1.5195, 27.217849], [15.848675, 0.0, 18.521013], [14.483726, 0.0, 24.131094], [9.707744, 1.5195, 18.506239], [8.342795, 1.5195, 24.11632], [12.722068, 0.0, 14.89676], [11.357119, 0.0, 20.506841], [9.99217, 0.0, 26.116922], [6.839624, 1.5195, 15.061381], [5.474675, 1.5195, 20.671462], [16.363726, 1.5195, 26.281543], [6.919204, 0.0, 17.940742], [5.554255, 0.0, 23.550823], [12.771161, 1.5195, 17.792643], [11.406212, 1.5195, 23.402724], [9.617329, 0.0, 15.614161], [8.25238, 0.0, 21.224242], [6.887431, 0.0, 26.834323], [3.354213, 1.5195, 15.500431], [14.243264, 1.5195, 21.110512], [12.878315, 1.5195, 26.720593]]}, "structure_after_relaxing_A": {"symbols": ["O", "O", "O", "O", "O", "O", "O", "O", "O", "O", "O", "O", "O", "O", "O", "O", "O", "O", "O", "O", "O", "O", "O", "O", "O", "O", "O", "O", "O", "O", "In", "In", "In", "Al", "Al", "Al", "Al", "Al", "Al", "Al", "Al", "Al", "Al", "Ga", "Ga", "Ga", "Al", "Al", "Ga", "Ga", "O", "O", "O", "O", "O", "O", "O", "O", "O", "O", "O", "O", "O", "O", "O", "O", "O", "O", "O", "O", "O", "O", "O", "O", "O", "O", "O", "O", "O", "O", "In", "In", "Al", "Al", "Al", "Al", "Al", "Al", "Al", "Al", "Ga", "Ga", "Ga", "Ga", "Al", "Al", "Al", "Ga", "Ga", "Ga"], "cell": [[12.254, 0.0, 0.0], [0.0, 3.039, 0.0], [5.480527, 0.0, 27.9512]], "positions": [[1.770855, -0.0, 0.611293], [12.680568, 0.0, 6.19893], [11.334218, 0.0, 11.777519], [8.060922, 1.5195, 0.430514], [6.717601, 1.5195, 6.004621], [5.368354, 1.5195, 11.574417], [5.576455, -0.0, 1.353809], [4.231787, 0.0, 6.92566], [2.872648, -0.0, 12.500196], [11.889639, 1.5195, 1.468486], [10.543745, 1.5195, 7.042329], [9.199036, 1.5195, 12.619459], [9.755099, 0.0, 2.533784], [8.410105, 0.0, 8.103802], [7.064082, -0.0, 13.660482], [3.272807, 1.5195, 2.388741], [1.928655, 1.5195, 7.965308], [12.836228, 1.5195, 13.550056], [1.315015, -0.0, 3.155535], [12.224864, 0.0, 8.730835], [7.612702, 1.5195, 3.312702], [6.268556, 1.5195, 8.884445], [5.031395, -0.0, 4.028734], [3.687581, 0.0, 9.598803], [11.406876, 1.5195, 4.206962], [10.062667, 1.5195, 9.776751], [9.286461, 0.0, 5.048978], [7.943459, 0.0, 10.618516], [2.86905, 1.5195, 4.842775], [13.77559, 1.5195, 10.414305], [7.683359, -0.0, 1.77417], [6.338883, 0.0, 7.348001], [4.976191, -0.0, 12.913662], [1.466123, 1.5195, 1.745291], [12.37389, 1.5195, 7.329662], [11.028066, 1.5195, 12.914449], [3.146523, -0.0, 3.734878], [14.057953, 0.0, 9.30939], [9.541891, 1.5195, 3.935782], [8.197918, 1.5195, 9.507615], [10.998181, 0.0, 1.216392], [9.652581, 0.0, 6.786183], [8.312798, 0.0, 12.351837], [4.584346, 1.5195, 1.054226], [3.238124, 1.5195, 6.6309], [14.135167, 1.5195, 12.204721], [12.295254, 0.0, 4.460931], [10.952494, 0.0, 10.034873], [6.042311, 1.5195, 4.334452], [4.697527, 1.5195, 9.902116], [10.021031, 0.0, 17.365655], [8.653975, 0.0, 22.969905], [4.024504, 1.5195, 17.178681], [14.90782, 1.5195, 22.790453], [13.759987, 0.0, 18.093312], [12.400465, 0.0, 23.702649], [7.903933, 1.5195, 18.230224], [6.540397, 1.5195, 23.832813], [5.652577, 0.0, 19.316666], [16.543886, 0.0, 24.940441], [11.491328, 1.5195, 19.155091], [10.124183, 1.5195, 24.761599], [10.877943, -0.0, 14.315527], [9.533473, 0.0, 19.920478], [8.167399, -0.0, 25.524662], [4.912537, 1.5195, 14.445441], [15.783725, 1.5195, 20.05577], [14.427191, 1.5195, 25.67967], [14.601891, 0.0, 15.192035], [13.234942, 0.0, 20.800117], [11.863462, -0.0, 26.398976], [8.71719, 1.5195, 15.368944], [7.347021, 1.5195, 20.971793], [5.980744, 1.5195, 26.56496], [6.564557, 0.0, 16.129508], [5.182949, 0.0, 21.756463], [16.105475, 0.0, 27.43343], [12.431409, 1.5195, 15.998704], [11.073174, 1.5195, 21.607768], [9.707168, 1.5195, 27.21491], [15.848675, 0.0, 18.521013], [14.496084, 0.0, 24.137804], [9.707744, 1.5195, 18.506239], [8.342372, 1.5195, 24.111905], [12.715878, -0.0, 14.896504], [11.357119, 0.0, 20.506841], [9.987571, -0.0, 26.112556], [6.856705, 1.5195, 15.041849], [5.474675, 1.5195, 20.671462], [16.360078, 1.5195, 26.320239], [6.917207, -0.0, 17.932833], [5.554255, 0.0, 23.550823], [12.771044, 1.5195, 17.794137], [11.406212, 1.5195, 23.402724], [9.612427, 0.0, 15.62875], [8.25238, 0.0, 21.224242], [6.876783, -0.0, 26.814553], [3.362261, 1.5195, 15.497831], [14.243264, 1.5195, 21.110512], [12.869006, 1.5195, 26.709125]]}}, "run_times": ["r²SCAN relaxation of a strained layer in the DFT code, 2 runs (20 atoms): 57 s each on 16 vCPUs (Intel Xeon).", "r²SCAN bands and permittivity of a strained layer in the DFT code, 2 runs (20 atoms): 68 to 188 s each on 16 vCPUs (AMD EPYC).", "r²SCAN, HSE06, dielectric-dependent hybrid and spin–orbit levels of a strained layer in the DFT code, 2 runs (20 atoms): 96 to 156 s each on 16 vCPUs (AMD EPYC).", "r²SCAN relaxation of the superlattice (100 atoms): 63 s on 16 vCPUs (AMD EPYC)."]}